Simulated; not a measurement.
{"what": "The least recoil energy that knocks MoCl₃ off a surface, as in sputtering and in the ion step of plasma atomic layer etching", "surface": "a monolayer of MoS₂, then modified (S replaced by Cl: 12 in the cell, or 8.6 per nm²)", "kick": "It's given to the group MoCl₃, led by its Mo, with ligands that it shared with its neighbours, along the outward normal. All its atoms get the same velocity, whereas a real collision usually hits one. Of a recoil of the Mo alone, only 47% would be the motion of the group as a whole, so its threshold could be quite different.", "series": "Other records change the material, its ending, the modifier, its coverage, the kicked atoms or the angle.", "method": "Born–Oppenheimer molecular dynamics in plane-wave PAW DFT, with r²SCAN in VASP, a cutoff of 400 eV and no dipole correction. It has Γ alone, Gaussian smearing of 0.08 eV, whose free energy it follows, and the PAW files Cl, Mo and S.", "search": "The kicked atoms are given one common velocity, and the rest start still, at 0 K. Velocity Verlet moves them on VASP's forces, with no thermostat and a time step that keeps each move under about 0.1 Å. As bonds stretch, the electrons are solved again from spin-polarised starts, and a lower state is taken. A trial near the threshold then goes back to about where that state became the lower. The energy that it still gains is added to the outward motion of the kicked atoms and their ligands. A trial ends once the leading atom has turned back, or has come clear, with whatever it carries, by 2.5 Å more than the covalent radii's sum and at least 4 Å, or by 0.8 Å less once it's over the whole slab and pulled by under 0.2 eV/Å. One that does neither in 1.6 ps or 700 steps, or that nears the slab's next image, counts as not leaving. One that is clear counts as leaving if it has energy to spare. That is its kinetic energy along the normal, less the binding that remains and the numerical drift of the total energy, of which a hot molecule, or one with atoms that weren't kicked, is charged only its rise's share. The binding comes from the slab and the fragment calculated apart, each neutral and as it stands. Kicks are tried until one that takes it off and one that doesn't lie within 6%. That assumes that a stronger kick never does less, which can fail where the atom runs into others or can take them with it. Where that seemed likely, a weaker kick was tried too.", "limits": "This is one site and one direction, and counts only the first flight. What leaves is taken to be neutral, and the electrons stay in their lowest state that was found. Their total spin is free to change, which a real flight may be too quick for, and would then cost more. There are no vibrations, which would spread the threshold, and no spin–orbit coupling, which would lower it for a heavy open-shell atom. It isn't the ion energy at which sputtering begins, since an ion passes on only part of its energy, and that has to be turned outwards.", "check_against_measurements": "Three thresholds in r²SCAN were checked against electron-beam damage. A threshold's largest part is the energy to free an atom, which was checked by 24 elements' cohesive energies, without zero-point or spin–orbit terms. In r²SCAN those are a mean of 0.36 eV (6%) off, and the differences between elements 0.51 eV (25%), of which 94% have the right sign. The three thresholds meet the marks that were set beforehand, and those differences miss theirs, of 20%. Neither check has a surface of this sort, so it's unchecked.", "slab": "Mo₁₆Cl₁₂S₂₀, over 140 Å². The sheet has the bulk crystal's lattice, and hangs free. The modified layer is the lowest, in r²SCAN+rVV10 in our DFT code, of those that learned potentials proposed after 35,865 trial structures. A plasma leaves a layer that is less ordered, and often thicker. Its lattice is r²SCAN+rVV10's, from our DFT code. Its free atoms were relaxed in r²SCAN in VASP, to a largest force of 0.04 eV/Å.", "threshold_in_r²SCAN": {"eV": 12.5, "between_eV": [12.15, 12.81], "found": "as the middle of those two kicks, to within 2.6%", "the_Mo_leaves_just_above_it_as": "MoCl₂"}, "the_kicked_atoms": {"about": "In r²SCAN, before the kick. Bonds are judged by distance, up to 1.25 times the covalent radii's sum, but none is counted between a compound's cations, and only one for an H on a non-metal. Bader's charges scatter by about 0.1 e between like atoms.", "kicked_mass_Da": 202.3, "depth_of_the_Mo_under_the_highest_atom_Å": 1.97, "bonds_to_the_rest_Å": {"Mo–S": [2.34, 2.38, 2.5], "Cl–Mo": [2.46, 2.48, 2.52, 2.57, 2.58, 2.61]}, "bonds_within_the_group_Å": {"Mo–Cl": [2.47, 2.48, 2.56]}, "Bader_charges_e": {"the_kicked_Mo": 1.12, "the_whole_group": -0.45, "mean_of_the_atoms_that_hold_it": {"Mo": 1.14, "S": -0.53}}, "the_slab's_gap_on_these_k_points_eV": 0.19}, "frozen_removal_energy": {"about": "The energy to take the kicked atoms far away with every atom frozen, theirs and the slab's, as single points on the r²SCAN structure. The slab and the free atoms are each neutral, and each the lowest that a few starting spins led to. The other methods start from r²SCAN's electronic states, and only rVV10 has long-range dispersion. Nothing relaxes, so it's more than a desorption energy.", "eV": {"r²SCAN": 11.11, "r²SCAN+rVV10": 11.95, "PBEsol": 12.42, "RPBE": 8.74, "HSE06": 10.65}, "the_methods": "agree that it costs energy", "spread_eV": 3.67, "spread_%_of_r²SCAN's": 33.1, "moments_in_r²SCAN_μB": {"free MoCl₃": 3, "the slab that is left": 1.0}}, "trials_in_r²SCAN": [{"kick_eV": 10.33, "outcome": "the Mo turned back", "after_fs": 168, "steps_calculated": 44, "highest_rise_of_the_group's_centre_Å": 1.62, "gained_by_changes_of_spin_state_eV": 0.04, "drift_of_the_total_energy_%_of_the_kick": 0.0}, {"kick_eV": 11.52, "outcome": "the Mo turned back", "after_fs": 299, "steps_calculated": 77, "highest_rise_of_the_group's_centre_Å": 2.2, "gained_by_changes_of_spin_state_eV": 0.02, "drift_of_the_total_energy_%_of_the_kick": 0.1}, {"kick_eV": 12.15, "outcome": "the Mo was still attached when the time ran out", "after_fs": 1601, "steps_calculated": 388, "highest_rise_of_the_group's_centre_Å": 6.56, "gained_by_changes_of_spin_state_eV": 0.06, "drift_of_the_total_energy_%_of_the_kick": -1.9}, {"kick_eV": 12.81, "outcome": "MoCl₂ leaves", "kicked_atoms_that_the_Mo_left_behind": ["Cl"], "after_fs": 388, "steps_calculated": 99, "highest_rise_of_the_group's_centre_Å": 5.87, "kinetic_energy_along_the_normal_eV": 0.7, "binding_that_remains_eV": 0.08, "spare_eV": 0.66, "gained_by_changes_of_spin_state_eV": 0.02, "drift_of_the_total_energy_%_of_the_kick": -0.5}, {"kick_eV": 13.51, "outcome": "MoCl₃ leaves", "after_fs": 352, "steps_calculated": 97, "highest_rise_of_the_group's_centre_Å": 6.01, "kinetic_energy_along_the_normal_eV": 2.22, "binding_that_remains_eV": 0.07, "spare_eV": 2.14, "gained_by_changes_of_spin_state_eV": 0.02, "drift_of_the_total_energy_%_of_the_kick": 0.1}, {"kick_eV": 15.85, "outcome": "MoCl₃ leaves", "after_fs": 169, "steps_calculated": 59, "highest_rise_of_the_group's_centre_Å": 4.23, "kinetic_energy_along_the_normal_eV": 4.79, "binding_that_remains_eV": 0.15, "spare_eV": 4.66, "gained_by_changes_of_spin_state_eV": 0.04, "drift_of_the_total_energy_%_of_the_kick": -0.1}], "the_slowest_flight_that_left": {"about": "In r²SCAN, after the kick of 12.81 eV. The rise, the kinetic energy and the pull are along the normal, for the centre of mass of the kicked atoms with any ligands that hung on them, less any that have broken away. Their moment is that within the PAW spheres, which hold only part of it.", "columns": ["fs", "rise_Å", "kinetic_energy_eV", "the_cell's_potential_energy_eV", "pull_back_eV_per_Å", "moment_μB"], "rows": [[15.93, 0.53, 9.9, 2.72, 8.2, 0.0], [34.34, 1.03, 6.07, 5.62, 6.66, 1.19], [57.13, 1.51, 3.46, 7.65, 4.26, 2.06], [91.11, 2.03, 1.91, 8.91, 1.5, 2.49], [129.33, 2.52, 1.52, 8.87, 0.47, 2.63], [171.79, 3.01, 1.31, 8.85, 0.31, 2.83], [218.5, 3.51, 1.15, 8.16, 0.39, 2.97], [269.46, 4.02, 0.88, 8.33, 0.69, 3.11], [328.92, 4.51, 0.55, 9.6, 0.73, 3.39], [375.63, 5.75, 0.72, 9.32, 0.15, 3.31], [379.88, 5.79, 0.71, 9.23, 0.12, 3.32]], "hardest_pull_eV_per_Å": 8.3, "at_a_rise_of_Å": 0.62, "as_MoCl₂_comes_clear": {"angle_from_the_normal_deg": 5, "kinetic_energy_of_its_sideways_motion_eV": 0.01, "kinetic_energy_of_its_rotation_and_vibration_eV": 0.22, "kinetic_energy_of_the_slab_eV": 2.78, "largest_move_of_an_atom_of_the_slab_Å": 1.85}}, "tests_of_the_method": {"The frozen removal energy in r²SCAN on a shifted 2×2 mesh": {"eV": 11.03, "difference_eV": -0.08, "difference_%": -0.7}}, "structure": {"about": "In Å, with atoms counted from 0.", "cell": [[12.693, 0.0, 0.0], [-6.346, 10.992, 0.0], [0.0, 0.0, 17.4]], "symbols": ["S", "S", "S", "S", "S", "S", "S", "S", "S", "S", "S", "S", "S", "S", "S", "S", "Mo", "Mo", "S", "Cl", "Mo", "Mo", "Mo", "Mo", "Mo", "Mo", "S", "Cl", "Mo", "Mo", "S", "Mo", "Mo", "Cl", "Mo", "Mo", "Cl", "Mo", "Mo", "Cl", "Cl", "Cl", "Cl", "Cl", "Cl", "Cl", "S", "Cl"], "positions": [[1.477, 1.004, 1.822], [-0.012, 3.7, 2.35], [-1.664, 6.446, 1.809], [-3.19, 9.22, 2.139], [4.66, 0.955, 2.267], [3.218, 3.701, 1.964], [1.519, 6.375, 2.148], [-0.011, 9.116, 1.855], [7.919, 0.938, 1.835], [6.307, 3.735, 2.141], [4.624, 6.492, 1.836], [3.157, 9.144, 2.338], [11.064, 0.885, 2.129], [9.496, 3.697, 1.825], [7.857, 6.433, 2.291], [6.393, 9.168, 1.933], [0.049, 1.588, 3.626], [-1.897, 4.791, 3.467], [0.023, -0.004, 5.376], [-0.018, 5.512, 5.143], [-2.923, 7.361, 3.568], [-4.98, 10.362, 3.511], [1.846, 4.574, 3.663], [-0.344, 7.431, 3.489], [-1.351, 9.91, 3.632], [-3.559, 12.95, 3.511], [-1.615, 8.267, 5.318], [-1.637, 13.782, 5.012], [6.585, 1.727, 3.616], [4.573, 4.873, 3.527], [6.315, 0.04, 5.284], [3.209, 7.093, 3.618], [1.255, 10.27, 3.468], [3.15, 11.0, 5.072], [8.082, 4.351, 3.574], [5.986, 7.419, 3.502], [7.892, 8.301, 5.015], [5.054, 10.059, 3.652], [2.887, 13.027, 3.477], [4.702, 13.747, 5.135], [4.68, 8.252, 5.361], [-3.173, 11.055, 5.088], [6.347, 5.53, 5.123], [1.534, 8.236, 5.112], [-4.855, 13.773, 5.376], [9.448, 5.554, 5.311], [7.901, 2.751, 5.305], [3.214, 5.473, 5.497]], "held_atoms": [], "kicked_atoms": [29, 47, 42, 27], "direction_of_the_kick": [0, 0, 1], "moves_of_over_0.2_Å_by_the_end_of_the_trial_at_12.81_eV": {"S 0": [0.04, -0.11, 0.81], "S 1": [-0.02, 0.13, 0.55], "S 2": [-0.04, 0.07, 0.91], "S 3": [0.0, 0.01, 0.83], "S 4": [-0.01, -0.11, 0.71], "S 5": [0.02, -0.11, 0.71], "S 6": [0.09, -0.01, 0.91], "S 7": [-0.05, -0.08, 0.97], "S 8": [-0.09, -0.13, 0.7], "S 9": [0.16, -0.05, 0.14], "S 10": [0.08, -0.09, 0.85], "S 11": [-0.03, 0.1, 0.53], "S 12": [-0.04, 0.12, 0.94], "S 13": [0.19, 0.03, 0.86], "S 14": [0.06, 0.15, 0.65], "S 15": [-0.16, -0.02, 0.82], "Mo 16": [0.18, 0.28, 0.74], "Mo 17": [0.18, 0.11, 0.92], "S 18": [-0.24, 0.15, 0.61], "Cl 19": [0.14, -0.09, 0.86], "Mo 20": [-0.03, 0.04, 0.9], "Mo 21": [-0.12, -0.12, 0.8], "Mo 22": [-0.06, -0.31, 0.53], "Mo 23": [-0.03, -0.09, 0.96], "Mo 24": [-0.11, -0.06, 0.89], "Mo 25": [0.15, -0.04, 0.65], "S 26": [-0.06, -0.03, 0.98], "Cl 27": [0.09, -0.35, 4.93], "Mo 28": [-0.1, 0.26, 0.39], "Mo 29": [0.05, -0.17, 6.46], "S 30": [-0.22, 0.34, 0.67], "Mo 31": [0.17, 0.32, 0.59], "Mo 32": [-0.11, 0.09, 0.88], "Cl 33": [-0.22, 0.08, 0.79], "Mo 34": [-0.18, 0.08, 0.36], "Mo 35": [0.0, 0.01, 0.8], "Cl 36": [-0.16, -0.15, 0.85], "Mo 37": [-0.25, -0.09, 0.75], "Mo 38": [-0.19, -0.01, 0.75], "Cl 39": [-0.06, 0.06, 0.73], "Cl 40": [0.02, -0.16, 0.85], "Cl 41": [-0.07, -0.01, 0.71], "Cl 42": [0.18, 0.26, 5.21], "Cl 43": [0.03, -0.04, 0.73], "Cl 44": [0.4, 0.08, 0.71], "Cl 45": [-0.06, -0.07, 0.7], "S 46": [-0.38, 0.3, 0.47], "Cl 47": [1.53, -1.03, 0.21]}}, "run_times": ["r²SCAN relaxation in VASP (48 atoms): 711 s on 16 vCPUs (AMD EPYC).", "single point in VASP (r²SCAN), 7 runs (44 to 48 atoms): 65 to 1,191 s each on 16 vCPUs (AMD EPYC, Intel Xeon).", "single points of a free atom or molecule in VASP, in several spin states (r²SCAN), 4 runs (3 to 4 atoms): 232 to 528 s each on 16 vCPUs (AMD EPYC).", "a leg of a r²SCAN trajectory in VASP, 21 runs (48 atoms): 607 to 5,775 s each on 16 vCPUs (AMD EPYC, Intel Xeon).", "single points in VASP (r²SCAN, r²SCAN+rVV10, PBEsol, RPBE), 2 runs (44 to 48 atoms): 175 to 378 s each on 16 vCPUs (AMD EPYC).", "single points of a free atom or molecule in VASP, in several spin states (r²SCAN, r²SCAN+rVV10, PBEsol, RPBE) (4 atoms): 432 s on 16 vCPUs (AMD EPYC).", "r²SCAN single point in VASP, with Bader's charges by critic2 (48 atoms): 149 s on 16 vCPUs (AMD EPYC).", "single points in VASP (r²SCAN, HSE06), 2 runs (44 to 48 atoms): 382 to 1,226 s each on 16 vCPUs (AMD EPYC).", "single points of a free atom or molecule in VASP, in several spin states (r²SCAN, HSE06) (4 atoms): 482 s on 16 vCPUs (Intel Xeon)."]}